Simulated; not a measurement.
{"formula": "InS", "space_group": "C2/m", "property": "band gap", "method": {"name": "HSE06, without phonons or spin–orbit coupling, but for the values that name the coupling", "program": "dft", "known_error": "In our tests on 150 semiconductors to which it gave 1 to 4 eV, HSE06 missed the measured gap by 0.3 eV on average, and was up to about 1 eV too narrow in ionic ones."}, "notes": ["HSE06's band edges were sought on its k-mesh, at points where the ground state's bands lie at or near their edges, and where its own levels pointed to a narrower gap. So a place that symmetry doesn't fix is usually taken from those bands, and is only rough.", "Coordinates of k are in the reciprocal axes of the conventional cell."], "values": {"band_gap_eV": 1.77, "gap_type": "indirect", "valence_top_at": "near k = (0.53, 0, −0.36)", "conduction_bottom_at": "near k = (0.77, 0, −0.01)", "least_direct_gap_eV": 2.29, "least_direct_gap_at": "near k = (0.88, 0, −0.04)", "band_gap_with_spin_orbit_eV": 1.77}, "measured": ["Measured on InS (Pnnm): band gap 1.9 eV (single crystal, 300 K, optical measurements).", "Measured on InS (β, orthorhombic): smallest direct gap 2.58 eV.", "Measured on InS (Pnnm): smallest direct gap 2.44 eV (single crystal, 300 K, optical measurements)."], "structure": {"cell": {"a": 11.594, "b": 3.958, "c": 4.374, "beta": 110.69}, "sites": [["In", "4i", 0.1166, 0, 0.4802], ["S", "4i", 0.3429, 0, 0.8474]], "relaxed_in": "r²SCAN+rVV10", "starting_structure": "a calculated one from the Alexandria database"}, "ground_state": {"method": "r²SCAN+rVV10", "program": "dft", "energy_above_hull_meV_per_atom": 11, "band_gap_eV": 1.39, "magnetic_order": "none"}, "notes_on_the_results": {"notes": ["Spin–orbit coupling doesn't change the gap in r²SCAN on this structure, and so is taken not to change HSE06's.", "The remaining notes are on the crystal's structure and ground state.", "The crystal lies 11 meV per atom above another structure of this formula, a measured one (COD 1540925) in space group Pnnm."]}, "run_times": {"this_property": ["HSE06 single point with band energies (4 atoms, 147 k-points, bands at 7 k-points): 65 s on 16 vCPUs (AMD EPYC).", "r²SCAN single point, 2 runs (4 atoms): 2 s (120 k-points) and 3 s (392 k-points) on 4 vCPUs (AMD EPYC).", "r²SCAN single point with band energies, 3 runs (4 atoms, 120 k-points): from 2 s (bands at 24 k-points) to 11 s (bands at 166 k-points) on 4 vCPUs, summing to 15 s.", "r²SCAN+SOC single point with band energies (4 atoms, 120 k-points, with a search for the band edges): 29 s on 16 vCPUs (Intel Xeon).", "Together these used 26 vCPU-minutes.", "Of these, the runs added for a study of the band edges with spin–orbit coupling used 9.1 vCPU-minutes."]}}